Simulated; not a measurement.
{"title": "The resistivity that dilute Sc adds to Ta", "method": "Plane-wave PAW DFT in our DFT code, at 570 eV with a Fermi–Dirac smearing of 0.1 eV. In a small cell of 64 sites, r²SCAN relaxed each defect from one or more shaken starts with no symmetry, and the lowest end was searched for lower electronic and magnetic states in each functional but LAK, which is run without spin, and only where r²SCAN finds no moment. A moment that gains under 0.01 eV is dropped. That form, and up to two within 0.2 eV of it, were then relaxed with their symmetry held in a large cell of 216 sites at the crystal's own lattice, which chose between them. The resistivity is that of a lone defect in the infinite metal, to all orders in the large cell's self-consistent potential (on 4×4×4 k-points), and is averaged over its equivalent sites and orientations. One at.% is one defect for each 100 of the crystal's atoms. PBEsol, RPBE and LAK take the same structure, scaled to their own volume of the crystal. It's the cold, dilute limit, with no phonons, clusters or Kondo effect, and with no spin–orbit coupling unless that is named.", "our tests": "In our r²SCAN tests on about ten symmetric defects in six good metals, a denser mesh or a smearing of 0.04 eV changed the resistivity by at most 2%, and a cell of half the size by at most 4% (or 5% for one very weak scatterer). On 28 impurities' places, about twice as many fresh starts of the same kinds found nothing lower by more than about 0.01 eV, but other kinds of start often did. The functionals' spread is no bound on the error. Where H, B, C, N, O, F, P, S, Cl or Ar stands for a host atom, it was also searched from farther off that site. That found a lower form or pair at about one site in five, as their records say. Other guests had that search only in a few roomy hosts. About 600 of the searched sites also had a wider search in VASP, which led to a still lower form or pair at about 4% of them, so some of the rest probably have one too.", "lab check": "This method passed its lab check on elemental metals. The main method differed from the measured residual resistivities of 67 solutes and vacancies, in 12 elemental metals, by 30% on average, where our limit for passing is 35%. The 6 vacancies were off by a factor of 1.6 on average (5 too high), and the 12 solutes in cobalt by a factor of 1.6 on average (11 too low). The worst was a magnetic solute, too low by a factor of 4.9 in r²SCAN, but within a quarter in three other functionals. The main method differed from 6 less certain values, among them Ru's only two, by a factor of 2.3 on average. We found no measurement for Rh, Ir or a compound.", "host": {"formula": "Ta", "structure": "bcc", "space group": "Im-3m (229)", "a, b and c in r²SCAN, Å": [3.305, 3.305, 3.305]}, "defects": [{"defect": "Sc on the Ta site", "the added resistivity in the dilute limit, in µΩ·cm per at.%, as a mean over directions": {"r²SCAN": 2.42, "PBEsol": 2.26, "RPBE": 2.48, "LAK": 2.8}, "the methods' range, as % of their mean": 22, "that resistivity from the small cell, in r²SCAN": {"relaxed": 2.32, "with the host's atoms left on their sites": 1.37, "relaxed, with spin–orbit coupling": 2.59}, "the relaxed defect, in r²SCAN": {"nearest atoms' distances from it, Å (and those of their sites in the perfect crystal)": ["8 Ta at 2.93 (2.86)", "6 Ta at 3.30 (3.31)"], "largest move of a host atom, Å": 0.07, "swelling of the crystal at a fixed number of sites, Å³, from the stress": 3.8, "Bader charge, e": 1.36}, "search": {"starts": 1}}], "series": ["The resistivity of Sc in place of an atom in conductors for wiring", "The resistivity of foreign atoms on the Ta site of Ta"], "structures, in r²SCAN": {"crystal": {"primitive vectors, Å": [[-1.6527, 1.6527, 1.6527], [1.6527, -1.6527, 1.6527], [1.6527, 1.6527, -1.6527]], "atoms, Å": ["Ta 0 0 0"], "supercell, in primitive vectors": [[6, 0, 0], [0, 6, 0], [0, 0, 6]]}, "Sc on the Ta site": {"place in the crystal, Å": [0.0, 0.0, 0.0], "nearest atoms, from there": ["Sc 0 0 0", "Ta 1.692 1.692 -1.692", "Ta -1.692 -1.692 1.692", "Ta 1.692 -1.692 1.692", "Ta -1.692 1.692 -1.692", "Ta -1.692 1.692 1.692", "Ta 1.692 1.692 1.692", "Ta 1.692 -1.692 -1.692", "Ta -1.692 -1.692 -1.692", "Ta 3.304 0 0", "Ta -3.304 0 0", "Ta 0 3.304 0", "Ta 0 0 3.304", "Ta 0 -3.304 0", "Ta 0 0 -3.304", "Ta 0 -3.312 3.312", "Ta 0 3.312 -3.312", "Ta -3.312 0 3.312", "Ta 3.312 3.312 0", "Ta 3.312 0 3.312", "Ta -3.312 3.312 0", "Ta 0 3.312 3.312", "Ta 0 -3.312 -3.312", "Ta 3.312 0 -3.312", "Ta 3.312 -3.312 0", "Ta -3.312 0 -3.312", "Ta -3.312 -3.312 0"]}}, "run_times": ["r²SCAN relaxation of the perfect crystal in our DFT code (1 atoms): 8 s on 8 vCPUs (AMD EPYC).", "r²SCAN relaxations from several starts, without symmetry, in our DFT code (64 atoms): 3,059 s on 16 vCPUs (Intel Xeon Platinum 8124M).", "r²SCAN search for lower electronic states in our DFT code (64 atoms): 2,570 s on 16 vCPUs (Intel Xeon 6975P-C).", "PBEsol stresses of the perfect crystal, for its volume, in our DFT code (1 atoms): 8 s on 8 vCPUs (AMD EPYC).", "PBEsol search for lower electronic states in our DFT code (64 atoms): 514 s on 16 vCPUs (Intel Xeon 6975P-C).", "RPBE stresses of the perfect crystal, for its volume, in our DFT code (1 atoms): 8 s on 8 vCPUs (AMD EPYC).", "RPBE search for lower electronic states in our DFT code, in which at least one calculation stopped for want of memory: 779 s on 16 vCPUs (Intel Xeon 6975P-C).", "RPBE search for lower electronic states in our DFT code (64 atoms): 268 s on 32 vCPUs (AMD EPYC).", "r²SCAN relaxation in our DFT code (216 atoms): 1,057 s on 16 vCPUs (AMD EPYC 9755).", "r²SCAN residual resistivity in our DFT code, in which at least one calculation stopped for want of memory: 612 s on 16 vCPUs (Intel Xeon 6975P-C).", "r²SCAN residual resistivity in our DFT code (216 atoms): 33 s on one H100.", "PBEsol residual resistivity in our DFT code, in which at least one calculation stopped for want of memory: 604 s on 16 vCPUs (Intel Xeon 6975P-C).", "PBEsol residual resistivity in our DFT code (216 atoms): 41 s on one H100.", "RPBE residual resistivity in our DFT code, in which at least one calculation stopped for want of memory: 788 s on 16 vCPUs (AMD EPYC 9755).", "RPBE residual resistivity in our DFT code (216 atoms): 33 s on one H100.", "LAK stresses of the perfect crystal, for its volume, in our DFT code (1 atoms): 8 s on 8 vCPUs (AMD EPYC).", "LAK residual resistivity in our DFT code, in which at least one calculation stopped for want of memory: 302 s on 16 vCPUs (Intel Xeon 6975P-C).", "LAK residual resistivity in our DFT code (216 atoms): 38 s on one H100.", "r²SCAN residual resistivity in our DFT code, 2 runs (64 atoms): 116 to 233 s each on 16 vCPUs (Intel Xeon 6975P-C).", "r²SCAN+SOC residual resistivity in our DFT code, in which at least one calculation stopped for want of memory: 1,102 s on 16 vCPUs (Intel Xeon Platinum 8488C).", "r²SCAN+SOC residual resistivity in our DFT code (64 atoms): 29 s on one H100.", "r²SCAN single point on the perfect supercell in our DFT code, 2 runs (64 to 216 atoms): 75 to 311 s each on 16 vCPUs (Intel Xeon, Intel Xeon 6975P-C).", "PBEsol single point on the perfect supercell in our DFT code (216 atoms): 241 s on 16 vCPUs (Intel Xeon 6975P-C).", "RPBE single point on the perfect supercell in our DFT code (216 atoms): 141 s on 16 vCPUs (AMD EPYC).", "r²SCAN stresses of the perfect crystal, for its volume, in our DFT code (1 atoms): 9 s on 8 vCPUs (AMD EPYC)."]}